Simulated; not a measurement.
{"property": "how strain changes a hop's barrier", "host": "monoclinic ZrO2", "formula": "ZrO2", "defect": "an interstitial Ge", "symbol": "Ge_i", "method": "Plane-wave PAW DFT, in a supercell of 144 sites with one k-point away from Γ, Gaussian smearing of 0.01 eV and no symmetry, at 0 K and without vibrations, dispersion or spin–orbit coupling. The starts are the lowest form and the highest saddle of the lowest path for long-range travel that a search with elastic bands had found in r²SCAN, without strain and with an older build. r²SCAN relaxed the atoms to 0.005 eV/Å without strain, and to 0.01 at each strain of the series. The saddle, to twice those forces, came from a minimum-mode search that tested its curvature and order once but not its ends, and was mostly followed by relaxations across that mode and our own Newton steps along it. HSE06 and PBEsol each moved the atoms again, without strain. Each method has its own lattice and elastic constants, and its cutoff's middle is 570 eV in r²SCAN, 510 eV in HSE06 and 510 eV in PBEsol. Each relaxed cell was searched for lower electronic states. A strained one starts from the unstrained structure and magnetic order, so another form may come lower under strain. Dipoles come from the stress less the perfect supercell's, averaged over the defect's own symmetry.", "known_error": "This kind missed its check against measurements. The main methods missed five measured migration volumes, all small, by 93% of their mean size on average. Only one was in a host with a gap, germanium, where r²SCAN has the right sign but over twice the size. No saddle's anisotropy was checked. A migration volume can depend on the supercell's size, mostly in oxides and Ge. In r²SCAN a larger supercell changed 13 of 77 migration volumes by over 10% and 0.5 Å³, with a median of 19% among those. Ten of them were among the 32 in oxides, and two among the five in Ge.", "definitions": "Strain and stress are positive in tension. The conventional cell's a lies along x and its b in the plane of x and y, and tensors are listed as xx, yy, zz, yz, xz and xy. The elastic dipole is minus the formation energy's slope in the strain, with the atoms' chemical potentials fixed. The relaxation volume is that energy's slope in the pressure, where 1 Å³ is 6.24 meV/GPa. It's the crystal's change of volume at a fixed number of sites. An atom's listed neighbours are only its nearest, and may leave out bonds that are over about a tenth longer. The barrier is the saddle's energy over the lowest form's, which needn't lie beside it, and leaves out the defect's formation. The migration dipole is the saddle's less the mean over the lowest form's orientations, and a positive migration volume means that pressure raises the barrier. Under biaxial strain the crystal is a film on the named plane with a free face, and under uniaxial stress a bar along the named direction with free sides, both by linear elasticity.", "notes": ["Another saddle on the path lay within 0.15 eV of this one, and could become the highest under strain.", "This charge needn't be the stable one at a given Fermi level.", "The series changes the barrier by more than the margin at which the search met another path's top. No such rival was strained, so at the larger strains this needn't be the barrier to travel.", "Without strain, one such path runs only within one plane, or any equivalent one, and the search found none as low that spreads further."], "host_crystal": {"space_group": "P2_1/c", "a_b_c_Å": {"r²SCAN": [5.153, 5.225, 5.33], "HSE06": [5.15, 5.197, 5.323], "PBEsol": [5.128, 5.211, 5.296]}, "β_in_r²SCAN_degrees": 99.4, "volume_per_atom_Å3": {"r²SCAN": 11.8, "HSE06": 11.71, "PBEsol": 11.63}, "bulk_modulus_GPa": {"r²SCAN": 176, "HSE06": 203, "PBEsol": 170}, "elastic_constants_in_r²SCAN_GPa": {"C11": 320, "C12": 175, "C13": 88, "C15": 48, "C22": 399, "C23": 166, "C25": -6, "C33": 248, "C35": 9, "C44": 86, "C46": -10, "C55": 89, "C66": 130}, "band_gap_eV": {"r²SCAN": 4.15, "HSE06": 5.3, "PBEsol": 3.59}, "gap_under_pressure_meV_per_GPa": {"r²SCAN": 0.8, "HSE06": -3.6, "PBEsol": 6.0}}, "lowest_form": {"charge": 0, "net_spin_μB": 0, "structure_in_r²SCAN": {"point_group_within_0.1_Å": "-1", "in_words": "One Ge lies between the sites, with 4 O at 2.12 to 2.17 Å, 2 Zr at 2.48 Å and 2 Zr at 2.97 to 2.98 Å.", "nearest_atoms_Å": ["Ge 0.00 0.00 0.00", "O -0.04 -0.99 1.88", "O 0.05 1.00 -1.88", "O -0.53 1.90 0.92", "O 0.53 -1.89 -0.92", "Zr -1.89 0.17 1.61", "Zr 1.88 -0.16 -1.61", "Zr -1.29 2.45 -1.08", "Zr 1.29 -2.45 1.08"]}, "Bader_charges_and_volumes_in_r²SCAN": "Ge +0.50 e and 14.0 Å³; the perfect host's O -1.34 e and 12.7 Å³; the perfect host's Zr +2.69 e and 10.0 Å³", "elastic_dipole_eV": {"r²SCAN": [21.1, 19.7, 9.5, -0.8, -4.3, 2.9], "HSE06": [21.3, 20.5, 8.6, -0.6, -4.4, 3.0], "PBEsol": [19.3, 17.9, 10.0, -0.6, -4.8, 2.5]}, "relaxation_volume_Å3": {"r²SCAN": 14.5, "HSE06": 12.7, "PBEsol": 15.0}}, "saddle": {"charge": 0, "net_spin_μB": 0, "structure_in_r²SCAN": {"point_group_within_0.1_Å": "1", "in_words": "One Ge lies between the sites, with 2 O at 1.91 Å and 2 Zr at 2.47 to 2.54 Å. The host's other largest moves are Zr by 0.93 Å, O by 0.58 Å, O by 0.51 Å and O by 0.50 Å.", "nearest_atoms_Å": ["Ge 0.00 0.00 0.00", "O -1.20 -0.34 1.44", "O -0.44 -0.89 -1.63", "O 2.32 -0.18 -0.76", "Zr -0.02 -2.20 1.13", "Zr 0.89 0.74 -2.26", "O -1.52 -3.20 2.66"]}, "Bader_charges_and_volumes_in_r²SCAN": "Ge +0.55 e and 14.5 Å³", "elastic_dipole_eV": {"r²SCAN": [28.0, 20.2, 32.6, -6.9, 2.9, -0.3], "HSE06": [27.8, 19.4, 32.1, -6.8, 2.3, 0.1], "PBEsol": [26.3, 19.5, 32.4, -6.9, 2.8, -0.6]}, "relaxation_volume_Å3": {"r²SCAN": 27.0, "HSE06": 22.4, "PBEsol": 26.8}}, "hop": {"largest_moves_between_its_ends": "Ge by (1.3, -1.4, 0.5) Å and Zr by (-0.9, -0.3, 1.3) Å", "barrier_eV": {"r²SCAN": 2.64, "HSE06": 2.65, "PBEsol": 2.76}, "migration_dipole_eV": {"r²SCAN": [7.0, 0.5, 23.1, -6.9, 7.2, -0.3], "HSE06": [6.5, -1.1, 23.5, -6.8, 6.7, 0.1], "PBEsol": [7.0, 1.6, 22.3, -6.9, 7.6, -0.6]}, "migration_volume_Å3": {"r²SCAN": 12.6, "HSE06": 9.7, "PBEsol": 11.8}, "slopes_of_the_barrier": {"meV_per_%_of_biaxial_strain": {"(0 0 1)": {"r²SCAN": 185, "HSE06": 196, "PBEsol": 157}}, "meV_per_%_of_strain_under_uniaxial_stress": {"[1 0 0]": {"r²SCAN": -16, "HSE06": -4, "PBEsol": -4}}}, "classical_rates_with_an_assumed_prefactor_of_1e13_per_s": {"at_400_°C": {"log10_of_hops_per_s": {"r²SCAN": -6.8, "HSE06": -6.8, "PBEsol": -7.7}, "factor_at_1_GPa_of_pressure": {"r²SCAN": 0.26, "HSE06": 0.35, "PBEsol": 0.28}, "range_of_the_methods_in_decades": 0.9}}}, "agreement_of_the_methods": "Each of the defect's volumes and slopes has 3 methods. Of the 5 that aren't close to zero, they agree on every sign, and their range is a median 20% of the largest size.", "series_in_r²SCAN": {"hydrostatic_pressure": {"volume_change_%": [-1.5, 0.0, 1.5], "pressure_GPa": [2.44, 0.0, -2.84], "lowest_form": {"change_in_formation_energy_meV": [251, 0, -229], "mean_distance_from_Ge_to_its_4_nearest_O_Å": [2.147, 2.149, 2.153]}, "saddle": {"change_in_formation_energy_meV": [458, 0, -431], "mean_distance_from_Ge_to_its_2_nearest_O_Å": [1.911, 1.909, 1.913]}, "barrier_eV": [2.845, 2.638, 2.436]}, "biaxial_strain_on_(0 0 1)": {"strain_%": [-2.0, -1.0, 0.0, 1.0, 2.0], "stress_GPa": [-7.99, -4.03, 0.0, 3.92, 7.67], "volume_change_per_unit_strain": 0.99, "lowest_form": {"change_in_formation_energy_meV": [736, 344, 0, -316, -610], "mean_distance_from_Ge_to_its_4_nearest_O_Å": [2.154, 2.151, 2.149, 2.149, 2.149]}, "saddle": {"change_in_formation_energy_meV": [311, 153, 0, -145, -315], "mean_distance_from_Ge_to_its_2_nearest_O_Å": [1.987, 1.958, 1.909, 1.899, 1.895]}, "barrier_eV": [2.213, 2.448, 2.638, 2.81, 2.933]}, "uniaxial_stress_along_[1 0 0]": {"strain_%": [-1.0, 0.0, 1.0], "stress_GPa": [-2.08, 0.0, 2.22], "volume_change_per_unit_strain": 0.52, "lowest_form": {"change_in_formation_energy_meV": [146, 0, -145], "mean_distance_from_Ge_to_its_4_nearest_O_Å": [2.153, 2.149, 2.147]}, "saddle": {"change_in_formation_energy_meV": [161, 0, -164], "mean_distance_from_Ge_to_its_2_nearest_O_Å": [1.913, 1.909, 1.907]}, "barrier_eV": [2.653, 2.638, 2.62]}}, "run_times": ["r²SCAN relaxation and search for lower states of the perfect supercell, in the DFT code (144 atoms): 147 s on 8 vCPUs (AMD EPYC).", "r²SCAN relaxation and search for lower states, in the DFT code (145 atoms): 200 s on 8 vCPUs (AMD EPYC).", "r²SCAN relaxations and searches for lower states under strain of the perfect supercell, in the DFT code, 3 runs (144 atoms): 333 to 593 s each on 8 vCPUs (AMD EPYC).", "r²SCAN relaxations and searches for lower states under strain, in the DFT code (145 atoms): 5,317 s on 8 vCPUs (Intel Xeon).", "r²SCAN saddle search and search for lower states, in the DFT code (145 atoms): 2,421 s on 8 vCPUs (Intel Xeon).", "r²SCAN saddle searches and searches for lower states under strain, in the DFT code (145 atoms): 23,168 s on 8 vCPUs (Intel Xeon).", "HSE06 relaxation and search for lower states of the perfect supercell, in the DFT code (144 atoms): 37 s on one H200.", "HSE06 relaxation and search for lower states, in the DFT code (145 atoms): 45 s on one H100.", "HSE06 saddle search and search for lower states, in the DFT code (145 atoms): 60 s on one H100.", "PBEsol relaxation and search for lower states of the perfect supercell, in the DFT code (144 atoms): 89 s on 8 vCPUs (AMD EPYC).", "PBEsol relaxation and search for lower states, in the DFT code (145 atoms): 433 s on 8 vCPUs (Intel Xeon).", "PBEsol saddle search and search for lower states, in the DFT code (145 atoms): 298 s on 8 vCPUs (Intel Xeon)."]}